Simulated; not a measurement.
{"formula": "La4Ni2N", "space_group": "C2/m", "property": "relaxed structure and formation energy", "method": {"name": "r²SCAN", "program": "dft", "known_error": "On alloys and other crystals with few anions or none in our tests, it missed measured formation enthalpies by 0.05 eV per atom and volumes by 1.5% on average. Its competing phases and elements may have used any of our builds. Put on one zero, their energies agreed within 0.13 meV per atom in nine of ten, but about one magnetic run in fifty ended in another state."}, "notes": ["A learned potential took the relaxation's first steps, and DFT finished it. No distortion of lower symmetry was looked for, except any that an order of spins or orbitals brings, so the crystal may be unstable against one.", "The hull is built from a list of measured and predicted phases of these elements, in the same method. Most of those were relaxed by a learned potential and then loosely by DFT, which in a few left the potential's cell as it was.", "In our tests the cohesive energies of 22 transition metals missed by 0.4 eV per atom on average, and a compound carries its elements' errors in proportion.", "The states at the Fermi level are averaged over about 0.1 eV.", "A label such as La1 counts that element's sites, in the structure's order.", "The formation energy is relative to double hcp La, ferromagnetic fcc Ni and N₂ molecules.", "Our list of phases has no other structure of this formula, so none was compared."], "values": {"formation_energy_eV_per_atom": -0.556, "energy_above_hull_meV_per_atom": 50, "cohesive_energy_eV_per_atom": 4.82, "band_gap_eV": 0.0, "states_at_fermi_level_per_eV_per_atom": 0.83, "unenhanced_sommerfeld_coefficient_mJ_per_K2_per_mol_of_atoms": 1.96, "density_g_per_cm3": 6.94, "volume_Å3_per_atom": 23.49, "magnetic_order": "none", "dimensions_of_bonding": 3, "is_polar": false, "nearest_neighbours_Å": {"La–N": 2.6, "Ni–Ni": 2.6}, "neighbours": {"La1": "1 N at 2.61 Å, 4 Ni (2 at 2.84 and 2 at 3.07 Å) and 10 La at 3.66 to 3.97 Å", "La2": "2 N at 2.60 Å, 3 Ni (1 at 2.72 and 2 at 3.30 Å) and 10 La at 3.57 to 3.79 Å", "Ni": "1 Ni at 2.60 Å and 7 La at 2.72 to 3.30 Å", "N": "6 La (4 at 2.60 and 2 at 2.61 Å) [NLa₆ octahedron, angles 87 to 93°]"}, "lowest_mixture_of_other_formulas": [{"formula": "LaNi", "space_group": "Cmcm", "share_of_atoms": 0.429, "formation_energy_eV_per_atom": -0.264, "structure_is_from": "the Materials Project"}, {"formula": "La4N3", "space_group": "R-3m", "share_of_atoms": 0.333, "formation_energy_eV_per_atom": -1.336, "structure_is_from": "OQMD"}, {"formula": "La7Ni3", "space_group": "P6_3mc", "share_of_atoms": 0.238, "formation_energy_eV_per_atom": -0.2, "structure_is_from": "the Materials Project"}], "energy_above_that_mixture_meV_per_atom": 50}, "structure": {"cell": {"a": 13.272, "b": 3.78, "c": 7.948, "beta": 124.42}, "sites": [["La", "4i", 0.0931, 0, 0.3908], ["La", "4i", 0.3515, 0, 0.9523], ["Ni", "4i", 0.3927, 0, 0.3289], ["N", "2a", 0, 0, 0]], "relaxed_in": "r²SCAN", "before_relaxation": {"source": "a calculated one from the Alexandria database", "space_group": "C2/m", "cell": {"a": 13.16, "b": 3.776, "c": 8.086, "beta": 124.99}, "sites": [["La", "4i", 0.0889, 0, 0.38], ["La", "4i", 0.3475, 0, 0.9437], ["Ni", "4i", 0.3885, 0, 0.3291], ["N", "2a", 0, 0, 0]]}}, "notes_on_the_results": {"notes": ["No lower state came from starting with parallel or opposed spins. The first, coarse run had moments, which died in the relaxation."]}, "run_times": {"relaxation_and_ground_state": ["The learned potential PET-OMat, first guess at the structure, which DFT may not use (7 atoms): 9 s on 4 vCPUs (AMD EPYC).", "r²SCAN single point, 10 runs (7 atoms): from 18 s (225 k-points, light settings) to 94 s (225 k-points, spin-polarised, light settings) on 4 vCPUs (Intel Xeon), summing to 7.9 min.", "r²SCAN single point, 3 runs: from 9 s (7 atoms, 640 k-points) to 34 s (14 atoms, 120 k-points, spin-polarised, light settings) on 16 vCPUs (AMD EPYC), summing to 59 s.", "r²SCAN relaxation, 2 runs (7 atoms, 240 k-points, spin-polarised, 8 steps): 34 to 42 s each on 16 vCPUs (AMD EPYC).", "r²SCAN single point with band energies (7 atoms, 288 k-points, bands at 377 k-points): 11 s on 16 vCPUs (AMD EPYC).", "Together these used 71 vCPU-minutes."]}}